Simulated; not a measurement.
{"formula": "MgP2", "space_group": "Pna2_1", "property": "piezoelectric response", "method": {"name": "r²SCAN, from the Berry phases and stresses of strained cells, the Born charges and the vibrations at Γ, at 0 K", "program": "dft", "known_error": "In our tests of r²SCAN on three crystals like wurtzite, d₃₃ was 2 to 20% from the measured one, and a soft crystal's coefficients, or those whose electrons' and atoms' parts largely cancel, can be much further off."}, "notes": ["The coefficients are the independent ones of one domain, in Voigt's notation, with x along a and y in the plane of a and b. e is for a held strain, and d for a free crystal. Both change sign in the inverted crystal.", "The remaining notes are on the crystal's structure and ground state.", "The gap in r²SCAN is typically 20 to 30% too narrow, by our tests."], "values": {"largest_longitudinal_e_C_per_m2": 0.14, "largest_longitudinal_d_pC_per_N": 2.3, "largest_shear_d_pC_per_N": 4.2, "size_of_hydrostatic_d_pC_per_N": 0.9, "largest_longitudinal_g_mV_m_per_N": 31.4, "largest_thickness_coupling_k2_percent": 0.3, "largest_shear_thickness_coupling_k2_percent": 0.7, "largest_clamped_film_e31f_C_per_m2": 0.11, "largest_harvesting_figure_GPa": 0.16, "e_C_per_m2": {"e15": -0.11, "e24": 0.09, "e31": -0.12, "e32": 0.0, "e33": -0.04}, "d_pC_per_N": {"d15": -4.2, "d24": 2.4, "d31": -1.6, "d32": 1.0, "d33": -0.2}, "elastic_constants_GPa": {"C11": 96.0, "C12": 43.2, "C13": 44.6, "C22": 81.5, "C23": 47.6, "C33": 81.6, "C44": 37.2, "C55": 25.9, "C66": 23.2}}, "structure": {"cell": {"a": 9.845, "b": 5.373, "c": 5.243}, "sites": [["Mg", "4a", 0.1481, 0.1017, 0], ["P", "4a", 0.0047, 0.7274, 0.1435], ["P", "4a", 0.122, 0.4465, 0.3429]], "relaxed_in": "r²SCAN", "starting_structure": "a calculated one from the Alexandria database"}, "ground_state": {"method": "r²SCAN", "program": "dft", "energy_above_hull_meV_per_atom": 63, "magnetic_order": "none"}, "notes_on_the_results": {"notes": ["The longitudinal e is largest in size along (x, y, z) = (0.79, 0.00, 0.62), at −0.14 C/m². Of that, +0.15 comes from the electrons with the atoms held, and −0.29 from the atoms' shifts.", "A plate's most nearly longitudinal thickness vibration has a coupling k² of up to 0.3%, with the plate's normal along (x, y, z) = (0.78, 0.00, 0.63). Along it, the static permittivity with the cell held is 8.3, and the stiffness against stretching is 94 GPa. A shear thickness vibration's k² is up to 0.7%, with the normal along a. Its motion is along (x, y, z) = (0.00, 0.00, 1.00), with an e of 0.11 C/m² in size and a stiffness at zero field of 25.9 GPa. The static permittivity along that normal is 8.0.", "In a film that its substrate holds in the plane, the transverse coefficient e₃₁,f, which is the charge on its faces for a stretch in the plane, is up to 0.11 C/m² in size, with the film's normal along (x, y, z) = (0.00, 0.67, 0.74). With that normal, e₃₁,f is −0.11 C/m² for a stretch along (x, y, z) = (1.00, 0.00, 0.00), against −0.08 for one across that. Of the −0.11, +0.17 comes from the electrons with the atoms held, and −0.28 from the atoms' shifts, to which the vibration at 301 cm⁻¹ (55% Mg and 45% P, by kinetic energy) gives −0.21. The harvesting figure e₃₁,f²/ε is up to 0.16 GPa, with the normal along (x, y, z) = (0.86, 0.44, 0.25), where the film's relative permittivity is 8.2.", "In size, the largest longitudinal d is 2.3 pC/N, along (x, y, z) = (0.81, 0.00, 0.59). The largest voltage coefficient g of a plate with electrodes on its faces, which is d over the free crystal's permittivity, both along its normal, is 31.4 mV m/N, along (x, y, z) = (0.82, 0.00, 0.57). The largest shear coefficient of any cut is 4.2 pC/N in size, with the field along a, and the shear in a plane that contains the field. The hydrostatic coefficient, which is the polarisation that an equal pressure on all sides gives, is 0.9 pC/N in size. For a field along the polar axis, in whichever sense gives the larger result, the least of the three principal strain coefficients is −1.0 pC/N."]}, "run_times": {"this_property": ["r²SCAN DFPT Γ-point phonons, permittivity and Born charges with their ground state (12 atoms, 75 k-points, further k-points of its own for the field's response): 5 s on one H100 GPU.", "r²SCAN single point with Berry-phase polarisation, 7 runs (12 atoms, 168 k-points): 35 to 66 s each on 4 vCPUs (Intel Xeon), summing to 6.5 min.", "Together these used 26 vCPU-minutes and 5 s of an H100."]}}